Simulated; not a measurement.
{"formula": "ThRu3B2", "space_group": "P6/mmm", "property": "relaxed structure and formation energy", "method": {"name": "r²SCAN", "program": "our DFT code", "known_error": "On alloys and other crystals with few anions or none in our tests, it missed measured formation enthalpies by 0.05 eV per atom and volumes by 1.5% on average. Its competing phases and elements may have used one too. Put on one zero, their energies agreed within 0.13 meV per atom in nine of ten, but about one magnetic run in fifty ended in another state."}, "notes": ["A learned potential took the relaxation's first steps, and DFT finished it. No distortion of lower symmetry was looked for, except any that an order of spins or orbitals brings, so the crystal may be unstable against one.", "The values with spin–orbit coupling rest on a further run, with no atom moved. All the others leave it out. In our tests on ThN and ThTe, the coupling raised the formation energy by 0.01 eV per atom in our DFT code, but by 0.06 and 0.03 in VASP.", "The hull is built from a list of measured and predicted phases of these elements, in the same method. Most of those were relaxed by a learned potential and then loosely by DFT, which in a few left the potential's cell as it was.", "In our tests the cohesive energies of 22 transition metals missed by 0.4 eV per atom on average, and a compound carries its elements' errors in proportion.", "In our tests the cohesive energies of Th to Cm missed by up to 1 eV per atom.", "The states at the Fermi level are averaged over about 0.1 eV.", "The formation energy is relative to fcc Th, hcp Ru and α-rhombohedral B.", "Our list of phases has no other structure of this formula, so none was compared.", "Thorium has no stable isotope, so this crystal is radioactive."], "structure": {"cell": {"a": 5.515, "c": 3.075}, "sites": [["Th", "1a", 0, 0, 0], ["Ru", "3g", 0.5, 0, 0.5], ["B", "2c", "1/3", "2/3", 0]], "relaxed_in": "r²SCAN", "before_relaxation": {"source": "a measured one from the Crystallography Open Database", "space_group": "P6/mmm", "cell": {"a": 5.528, "c": 3.07}, "sites": [["Th", "1a", 0, 0, 0], ["Ru", "3g", 0.5, 0, 0.5], ["B", "2c", "1/3", "2/3", 0]]}}, "values": {"formation_energy_eV_per_atom": -0.548, "energy_above_hull_meV_per_atom": 18, "cohesive_energy_eV_per_atom": 6.75, "band_gap_eV": 0.0, "states_at_fermi_level_per_eV_per_atom": 0.64, "unenhanced_sommerfeld_coefficient_mJ_per_K2_per_mol_of_atoms": 1.52, "density_g_per_cm3": 11.42, "volume_Å3_per_atom": 13.5, "magnetic_order": "none", "formation_energy_with_spin_orbit_eV_per_atom": -0.551, "band_gap_with_spin_orbit_eV": 0.0, "states_at_fermi_level_with_spin_orbit_per_eV_per_atom": 0.64, "dimensions_of_bonding": 3, "is_polar": false, "nearest_neighbours_Å": {"Ru–B": 2.21, "Th–Th": 3.08}, "neighbours": {"Th": "2 Th at 3.08 Å, 12 Ru at 3.16 Å and 6 B at 3.18 Å", "Ru": "4 B at 2.21 Å, 6 Ru (4 at 2.76 and 2 at 3.08 Å) and 4 Th at 3.16 Å", "B": "6 Ru at 2.21 Å and 3 Th at 3.18 Å"}, "lowest_mixture_of_other_formulas": [{"formula": "ThRu3B", "space_group": "Pm-3m", "share_of_atoms": 0.417, "formation_energy_eV_per_atom": -0.513, "structure_is_from": "OQMD"}, {"formula": "ThRu4B4", "space_group": "I4_1/acd", "share_of_atoms": 0.375, "formation_energy_eV_per_atom": -0.583, "structure_is_from": "the Materials Project"}, {"formula": "ThRu2B2", "space_group": "Fddd", "share_of_atoms": 0.208, "formation_energy_eV_per_atom": -0.642, "structure_is_from": "the Materials Project"}], "energy_above_that_mixture_meV_per_atom": 18}, "measured": ["Measured at an unlisted temperature: a = 5.528 Å and c = 3.070 Å (Hiebl et al., Inorganic Chemistry, 1980; COD 4331431). The relaxed volume is 0.3% smaller.", "The measured superconducting critical temperature is 1.79 K (quoted by Buzea and Yamashita, arXiv:cond-mat/0108265, 2001).", "Measured: band gap 0 eV (hP6 (CaCu5 type), a metal, no gap).", "Measured: volume 13.54 Å³/atom (diffraction)."], "notes_on_the_results": {"notes": ["The relaxed crystal is itself among the listed phases, one from the Materials Project, and the Materials Project or the COD lists a sample in its space group.", "No lower state came from starting with parallel or opposed spins."]}, "run_times": {"relaxation_and_ground_state": ["Our DFT code, r²SCAN single point, 9 runs: from 6 s (6 atoms, 588 k-points, light settings) to 15 s (12 atoms, 294 k-points, spin-polarised, light settings) on 4 vCPUs (AMD EPYC), summing to 82 s.", "Our DFT code, r²SCAN single point, 3 runs (12 atoms, spin-polarised, light settings): from 11 s (294 k-points) to 16 s (288 k-points) on 16 vCPUs (AMD EPYC), summing to 39 s.", "Our DFT code, r²SCAN relaxation (6 atoms, 588 k-points, 5 steps): 10 s on 4 vCPUs (AMD EPYC).", "Our DFT code, r²SCAN single point with band energies (6 atoms, 637 k-points, bands at 223 k-points): 11 s on 4 vCPUs (AMD EPYC).", "Our DFT code, r²SCAN single point with density of states (6 atoms, 270 k-points, 2,160-point k-mesh for the density of states): 9 s on 4 vCPUs (AMD EPYC).", "Our DFT code, r²SCAN+SOC single point with density of states (6 atoms, 270 k-points, 2,160-point k-mesh for the density of states): 27 s on 16 vCPUs (AMD EPYC).", "Together these used 25 vCPU-minutes."]}}